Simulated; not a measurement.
{"formula": "La2Si2O7", "space_group": "P-1", "property": "point defect", "of": {"defect": "interstitial Si"}, "method": {"name": "r²SCAN supercell at one k-point, searched from several starting structures in PBEsol, corrected for its size, and set against HSE06's band edges", "program": "VASP 6.6.1, with our DFT code for the band edges and the permittivity, and pydefect 0.10.1 for the correction", "known_error": "This sort of defect wasn't checked systematically, but donors' levels deeper than 0.1 eV were 0.4 eV from measured ones on average, and anion vacancies' 0.6 eV; formation energies were 0.5 eV off for Schottky and Frenkel pairs, nearly all in halides, and a like calculation of neutral oxygen vacancies was 0.8 eV off."}, "notes": ["Charges from +4 to −4 were calculated, in a supercell of 88 atoms whose images lie 9.6 Å apart. There, at one mean-value k-point, away from Γ, VASP relaxed 176 defect structures with PBEsol, and then, with r²SCAN, the best at each charge that the defect held. A relaxation stops, often at its first step in the second functional, once it is predicted to gain under 4 meV more in the first or 8 meV in the second, and that gain is counted. One that runs out of steps may have up to 50 meV left. The size correction (after Kumagai and Oba) uses a static permittivity of 12.8 to 15.3 by axis.", "Each charge's spin was chosen at a k-point that splits degenerate levels, and in PBEsol unless another came close there, so a higher one may be the true one. Only its likeliest places were calculated, so a lower one may have been missed. Only the nearest neighbours are listed, so longer bonds may be left out.", "The remaining notes are on the crystal's structure and ground state.", "The gap in r²SCAN is typically 20 to 30% too narrow, by our tests."], "caution": "Some of these results are doubtful; see the notes after them.", "values": {"stable_charges": null, "transition_levels": null, "formation_energy_with_fermi_level_at_valence_band_top_eV": null, "formation_energy_with_fermi_level_in_mid_gap_eV": null}, "structure": {"cell": {"a": 6.82, "b": 6.875, "c": 12.517, "alpha": 82.84, "beta": 88.3, "gamma": 88.88}, "sites": [["La", "2i", 0.0809, 0.3337, 0.1558], ["La", "2i", 0.2377, 0.7152, 0.3517], ["La", "2i", 0.3226, 0.2631, 0.8615], ["La", "2i", 0.3692, 0.8671, 0.6394], ["Si", "2i", 0.1625, 0.8141, 0.0885], ["Si", "2i", 0.1634, 0.1942, 0.4118], ["Si", "2i", 0.2268, 0.3956, 0.6068], ["Si", "2i", 0.4302, 0.7844, 0.8962], ["O", "2i", 0.0037, 0.3266, 0.9517], ["O", "2i", 0.0182, 0.8663, 0.6546], ["O", "2i", 0.0608, 0.9817, 0.1499], ["O", "2i", 0.0766, 0.4155, 0.7086], ["O", "2i", 0.0926, 0.2832, 0.5242], ["O", "2i", 0.2937, 0.6384, 0.8385], ["O", "2i", 0.2974, 0.3521, 0.3363], ["O", "2i", 0.2995, 0.9035, 0.9827], ["O", "2i", 0.3035, 0.5971, 0.5423], ["O", "2i", 0.3085, 0.67, 0.1655], ["O", "2i", 0.3072, 0.0053, 0.447], ["O", "2i", 0.3804, 0.3151, 0.045], ["O", "2i", 0.4026, 0.2505, 0.6531], ["O", "2i", 0.4886, 0.9621, 0.8039]], "relaxed_in": "r²SCAN", "starting_structure": "a measured one from the Crystallography Open Database"}, "ground_state": {"method": "r²SCAN", "program": "our DFT code", "energy_above_hull_meV_per_atom": 0, "magnetic_order": "none"}, "notes_on_the_results": {"notes": ["The band edges are HSE06's, by our DFT code, 6.8 eV apart. Aligned by the mean electrostatic potential, HSE06's valence-band top lies 0.76 eV below r²SCAN's, and its conduction-band bottom 0.64 eV above r²SCAN's, whose gap is 5.44 eV with the supercell's settings. Unless it is said below, a deep level stays put while those edges move, so its depth changes by that edge's shift.", "The defect's levels aren't settled, since at a charge of +1 and −4 a run didn't finish or didn't settle.", "The study goes on without counting those runs of the defect, so none of the numbers below is settled. As the Fermi level rises through the gap, the defect's charge goes from +4 to +2, then +1, then 0, then −2, then −4. (+4/+2) lies 3.55 eV above the valence-band top and 3.29 eV below the conduction-band bottom. It takes more than one electron at once (negative U), and there the charge +3 lies 0.63 eV higher. (+2/+1) lies 3.72 eV above the valence-band top and 3.12 eV below the conduction-band bottom. (+1/0) lies 4.21 eV above the valence-band top and 2.63 eV below the conduction-band bottom. (0/−2) lies 5.19 eV above the valence-band top and 1.65 eV below the conduction-band bottom. It takes more than one electron at once (negative U), and there the charge −1 lies 0.22 eV higher. (−2/−4) lies 5.88 eV above the valence-band top and 0.96 eV below the conduction-band bottom. It takes more than one electron at once (negative U), and there the charge −3 lies 0.61 eV higher.", "At a charge of +2, it has 3 O at 1.67 to 1.78 Å, and one O atom has moved 0.7 Å towards it. At a charge of +1, with one unpaired electron and 63% of the atoms' spin on one Si and one La, it has 2 O at 1.70 to 1.73 Å. At a charge of +4, it has 6 O at 1.76 to 1.86 Å, and 2 O atoms have moved 1.0 Å towards it. At a charge of 0, it has 2 O at 1.79 Å. At a charge of −2, it has 1 O at 1.75 Å, and one O atom has moved 2.0 Å off its site.", "Formation energy, not settled: 2.28 eV with the Fermi level in mid-gap (−11.40 eV at the valence-band top and −1.58 eV at the conduction-band bottom), under the conditions of growth that favour the defect most, with a chemical potential, counted from the element at 0 K, of 0.00 eV for Si, in equilibrium with elemental Si. Under the conditions that favour it least, it costs 7.36 eV more. Where the energy is below zero, the defect would form until it had moved the Fermi level.", "At a charge of +1 the defect can capture a hole from the valence-band top, which frees 3.72 eV. Its luminescence isn't settled, since its levels aren't, so these numbers are only for information. The atoms then rearrange, by 36.3 amu^½ Å in mass-weighted distance, and give 1.84 eV to phonons, so the emission peaks at 1.88 eV. Of that relaxation, 0.42 eV is the correction for the cell's size, mostly for the ions' polarisation beyond it. The motion and its forces are only those within the cell. An atom moves by 1.5 Å or more, so that distance is too long if a like site lies nearer. By the forces that set off that motion, the phonons' mean energy is 46 meV, and so the Huang–Rhys factor is 40. That makes the band 0.69 eV wide at half its height in the cold, and 0.81 eV at 300 K. The two states' parabolas cross 0.48 eV up, which is the classical barrier to capture without light. Any error in HSE06's gap passes into these energies.", "At a charge of +4, +1, −2 and −4 at least one starting structure didn't settle, or rearranged the whole cell, and is left out. Much of the conduction-band bottom lies on La, whose 4f levels r²SCAN misplaces, so the defect's levels are less sure than usual."]}, "run_times": {"this_property": ["Our DFT code, r²SCAN single point (44 atoms, 16 k-points): 25 s on 4 vCPUs (Intel Xeon 6975P-C).", "Our DFT code, HSE06 single point with band energies (44 atoms, 12 k-points, bands at 8 k-points): 15 min on 16 vCPUs (AMD EPYC).", "Our DFT code, r²SCAN single point with band energies (44 atoms, 36 k-points, bands at 4 k-points): 16 s on 16 vCPUs (AMD EPYC).", "Our DFT code, r²SCAN DFPT Γ-point phonons, permittivity and Born charges with their ground state (44 atoms, 16 k-points, further k-points of its own for the field's response): 1.8 min on 16 vCPUs (AMD EPYC).", "pydefect, finite-size charge corrections, 148 runs: 2 to 4 s each on 4 vCPUs, summing to 6.0 min.", "Its runs, timed or not, include those on the perfect crystal, and any on an element, but not those behind its hull of competing phases."]}}